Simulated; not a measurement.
{"formula": "Ba4Nb2TeO12", "space_group": "R3m", "property": "spin–orbit splittings at the band edges", "method": {"name": "r²SCAN with spin–orbit coupling", "program": "dft", "known_error": "In our tests on 11 semiconductors with no atom heavier than tellurium, r²SCAN's split-off energies were typically 5% under the measured ones (in Carrier and Wei, arXiv:cond-mat/0403409), while its gaps are usually too narrow, and its spin splittings have had only one test against measurement (Sakano et al., arXiv:1205.3005)."}, "notes": ["The bands, and so the gap, were made self-consistent with spin–orbit coupling, with no atom moved.", "Coordinates of k are in the reciprocal axes of the conventional cell.", "The remaining notes are on the crystal's structure and ground state.", "In a wide-gap oxide of Ti, V, Nb, Ta, Mo or W, the gap in r²SCAN is typically 0 to 15% below the measured edge of absorption, by our tests."], "caution": "Some of these results are doubtful; see the notes after them.", "values": {"r²SCAN_gap_without_the_coupling_eV": 3.38, "r²SCAN_gap_with_the_coupling_eV": 3.36, "valence_top_at": "Γ", "conduction_bottom_at": "zone-boundary point k = (0, 0, 1.5)", "valence_spin_splitting_meV": 0, "valence_spin_splitting_coefficient_α_eV_Å": "under 0.05", "conduction_spin_splitting_meV": 0, "conduction_spin_splitting_coefficient_α_eV_Å": "under 0.05"}, "structure": {"cell": {"a": 5.793, "c": 28.393}, "sites": [["Ba", "3a", 0, 0, 0], ["Ba", "3a", 0, 0, 0.1478], ["Ba", "3a", 0, 0, 0.4228], ["Ba", "3a", 0, 0, 0.576], ["Nb", "3a", 0, 0, 0.2854], ["Nb", "3a", 0, 0, 0.8642], ["Te", "3a", 0, 0, 0.7063], ["O", "9b", 0.161, 0.839, 0.7402], ["O", "9b", 0.1695, 0.8305, 0.5023], ["O", "9b", 0.1711, 0.8289, 0.9172], ["O", "9b", 0.1721, 0.8279, 0.3299]], "relaxed_in": "r²SCAN", "starting_structure": "a guess, made by putting other elements into another crystal's structure, and relaxing or resizing it with learned potentials"}, "ground_state": {"method": "r²SCAN", "program": "dft", "energy_above_hull_meV_per_atom": 1, "magnetic_order": "none"}, "notes_on_the_results": {"notes": ["Without the coupling, the valence edge at Γ has three levels within 5.8 meV. With it, the second pair of levels there lies 11 meV lower than the first, and the third 39 meV lower. The closest fit to one threefold level has a split-off energy of 33 meV. That doesn't count as a value, since unrelated levels can fit so small an energy by chance.", "Without the coupling, the conduction edge at the zone-boundary point k = (0, 0, 1.5) has three levels within 222 meV. With it, the second pair of levels there lies 212 meV higher than the first, and the third 261 meV higher. The closest fit to one threefold level has a split-off energy of 88 meV. That doesn't count as a value, since unrelated levels can fit an energy so far under their spread by chance.", "Spins at the valence edge: the band's two branches lie within 1 meV of each other. Near Γ they have no splitting that is linear in k, or one with a coefficient under 0.05 eV Å.", "Spins at the conduction edge: the band's two branches lie within 1 meV of each other. Near the zone-boundary point k = (0, 0, 1.5) they have no splitting that is linear in k, or one with a coefficient under 0.05 eV Å. The fit gives about 0.012, which is too small to be resolved here."]}, "run_times": {"this_property": ["r²SCAN+SOC single point with band energies (19 atoms, 32 k-points, with a search for the band edges over many further k-points): 52 s on 16 vCPUs (AMD EPYC)."]}}